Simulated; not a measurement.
{"formula": "CoC6O2N6H8", "space_group": "C2/m", "property": "magnetic ground state among collinear orders", "method": {"name": "r²SCAN+rVV10", "program": "dft", "known_error": "On insulators without a U in our tests, it told rightly whether a magnet has a net moment or is an antiferromagnet in 124 of 135, missed measured ordered moments by 0.4 μB on average, and gave an order to 9 of 22 that really have none. Its competing phases and elements may have used one too. Put on one zero, their energies agreed within 0.13 meV per atom in nine of ten, but about one magnetic run in fifty ended in another state."}, "notes": ["The moments are spins alone, and a site's is that within a sphere whose radius is about 0.4 of its atom's shortest bond.", "Without a U, the gap in r²SCAN+rVV10 of a compound with moments on an open d shell can be several times too narrow."], "caution": "Some of these results are doubtful; see the notes after them.", "values": {"magnetic_order": "ferromagnetic", "kind_of_order_is_decided_in_this_method": false, "net_moment_μB_per_formula_unit": 3.0, "magnetisation_T": 0.15, "site_moments_μB": {"Co": 2.59}, "list_of_orders": [{"order": "spins opposed in all of the Co–Co pairs at 6.36 Å and half at 6.96 Å", "energy_meV_per_magnetic_atom": -0.8}, {"order": "spins opposed in none of the Co–Co pairs at 6.36 Å and half at 6.96 Å", "energy_meV_per_magnetic_atom": -0.8}, {"order": "spins opposed in all of the Co–Co pairs at 6.36 Å and all at 6.96 Å", "energy_meV_per_magnetic_atom": 0.0}, {"order": "parallel spins", "energy_meV_per_magnetic_atom": 0}]}, "structure": {"cell": {"a": 11.84, "b": 7.31, "c": 6.358, "beta": 120}, "sites": [["Co", "2a", 0, 0, 0], ["C", "4i", 0.23, 0, 0.8824], ["C", "8j", 0.0838, 0.3456, 0.3516], ["O", "4i", 0.1853, 0, 0.0535], ["N", "4i", 0.3763, 0, 0.5326], ["N", "8j", 0.0533, 0.2012, 0.2634], ["H", "4i", 0.1444, 0, 0.7016], ["H", "4i", 0.2581, 0, 0.222], ["H", "8j", 0.2119, 0.3774, 0.0946]], "relaxed_in": "r²SCAN+rVV10", "starting_structure": "a measured one from the Crystallography Open Database"}, "ground_state": {"method": "r²SCAN+rVV10", "program": "dft", "energy_above_hull_meV_per_atom": 290}, "notes_on_the_results": {"notes": ["By their coarse meshes of k-points, the list's energies can be several meV off.", "The lowest orders that were compared lie within 1 meV per magnetic atom of each other, so in this method the crystal would order only below about 10 K, if at all, unless other pairs of spins couple more strongly.", "Its volume ends 6% smaller than in the measured structure from which it began. The calculation leaves out thermal and zero-point expansion.", "The magnetic order is undecided, since the lowest states are too close to rank with confidence. One of them has opposed spins and no net moment, and the values are for another.", "No state is clearly lower than this one, of those found from seven collinear starts. The list's distances and energies, per Co, are from rougher runs with fewer k-points, on the structure relaxed from parallel spins. With the full k-points, and relaxed only where that promised a gain, the best other state lies 0.8 meV per Co lower. That is so slight that parallel spins are shown by convention. The gap depends on the order: in r²SCAN+rVV10 and on the same k-points, another state, with opposed spins and no net moment, has a gap that is 0.27 eV wider. The list leaves out further states, from +0.1 up."]}}